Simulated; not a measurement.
{"formula": "NaReO2F4", "space_group": "P-42_1m", "property": "band gap", "method": {"name": "HSE06, without phonons or spin–orbit coupling, but for the values that name the coupling", "program": "dft"}, "notes": ["The change that spin–orbit coupling makes to the gap is from HSE06 made self-consistent with it."], "values": {"band_gap_eV": 5.05, "gap_type": "direct", "valence_top_at": "A", "conduction_bottom_at": "A", "least_direct_gap_eV": 5.05, "band_gap_with_spin_orbit_eV": 4.93, "least_direct_gap_with_spin_orbit_eV": 4.93}, "structure": {"cell": {"a": 4.929, "c": 9.079}, "sites": [["Na", "2c", 0, 0.5, 0.0908], ["Re", "2c", 0, 0.5, 0.706], ["O", "4e", 0.1894, 0.6894, 0.5911], ["F", "4e", 0.178, 0.678, 0.8816], ["F", "4e", 0.2354, 0.7354, 0.2587]], "relaxed_in": "r²SCAN+rVV10", "starting_structure": "a calculated one, made by putting other elements into a structure from the Materials Project or the Crystallography Open Database and relaxing it with the learned potential PET-OMat"}, "ground_state": {"method": "r²SCAN+rVV10", "program": "dft", "energy_above_hull_meV_per_atom": 0, "band_gap_eV": 3.79, "band_gap_with_spin_orbit_eV": 3.68, "magnetic_order": "none"}, "notes_on_the_results": {"notes": ["The conduction bands are as low at M, to within 0.01 eV."], "on_the_method": {"known_error": "In our tests on 35 oxides of early transition metals to which it gave over 4 eV, HSE06's gap was always wider than the measured one, mostly an edge of absorption, by 1.0 eV on average."}}, "run_times": {"this_property": ["HSE06 single point (16 atoms, 32 k-points): 15 s on 16 vCPUs (AMD EPYC).", "HSE06 single point with band energies (16 atoms, 18 k-points, bands at 2 k-points): 11 s on 16 vCPUs (AMD EPYC).", "HSE06+SOC single point with band energies (16 atoms, 18 k-points, bands at 2 k-points): 64 s on 16 vCPUs (AMD EPYC).", "Together these used 24 vCPU-minutes."]}}